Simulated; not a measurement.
{"formula": "Ba2Sn3Ge2", "space_group": "C2/m", "property": "electric field gradients and quadrupole couplings", "method": {"name": "r²SCAN", "program": "dft", "known_error": "In our tests on 74 crystals, 83 quadrupole couplings of various elements lay typically 10% from the measured ones, and within 25% four times in five, though small ones can be far off."}, "notes": ["The gradients are for atoms at rest. Vzz is the tensor's principal value of largest size. A coupling is the size of eQVzz/h, for the isotope's tabulated quadrupole moment Q (Stone, IAEA, INDC(NDS)-0833, 2021). A site's number counts its element's sites in the structure's order.", "Spin–orbit coupling is left out, which can move the gradients at and beside Sn. In our tests it moved some heavy elements' by next to nothing, and Bi's in Bi₂Se₃ by over half."], "caution": "Some of these results are doubtful; see the notes after them.", "values": {"sites": {"Ba": {"Vzz_1e21_V_per_m2": 2.14, "asymmetry": 0.18, "Vzz_axis": "at 46° to its shortest bond (to Ge)", "isotope": "137Ba", "quadrupole_coupling_size_MHz": 12.2, "highest_NQR_line_MHz": 6.14}, "Sn1": {"Vzz_1e21_V_per_m2": -27.4, "asymmetry": 0.5}, "Sn2": {"Vzz_1e21_V_per_m2": -12.6, "asymmetry": 0.81}, "Ge": {"Vzz_1e21_V_per_m2": 1.81, "asymmetry": 0.31, "isotope": "73Ge", "quadrupole_coupling_size_MHz": 8.59, "highest_NQR_line_MHz": 1.42}}}, "structure": {"cell": {"a": 13.223, "b": 4.383, "c": 7.63, "beta": 90.36}, "sites": [["Ba", "4i", 0.3519, 0, 0.2769], ["Sn", "2a", 0, 0, 0], ["Sn", "4i", 0.3654, 0, 0.791], ["Ge", "4i", 0.0714, 0, 0.3965]], "relaxed_in": "r²SCAN", "starting_structure": "a calculated one from the Alexandria database"}, "ground_state": {"method": "r²SCAN", "program": "dft", "energy_above_hull_meV_per_atom": 82, "magnetic_order": "none"}, "notes_on_the_results": {"notes": ["At Sn1, Sn2 and Ge, a coarser mesh of k-points may change the gradient by up to a quarter, or by 0.04 × 10²¹ V/m² where it is small.", "Where the asymmetry is near 1, Vzz's sign and axis say little."]}, "run_times": {"this_property": ["r²SCAN single point with electric field gradients, 2 runs (7 atoms): 20 s (900 k-points) and 29 s (1,800 k-points) on 16 vCPUs (AMD EPYC)."]}}